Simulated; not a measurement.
{"formula": "Gd4Si3S12", "space_group": "P2_1/c", "property": "effective masses", "method": {"name": "r²SCAN without spin–orbit coupling or phonons, as the bare bands' conductivity masses, averaged over each edge's carriers at 300 K", "program": "The DFT code and BoltzTraP2 26.3.1"}, "notes": ["A carrier's mass is the harmonic mean over directions.", "The distance to the next band is the least at one k-point, among the states within 0.1 eV of the edge.", "A density-of-states mass is that of one band with both spins which would hold as many carriers.", "Spin–orbit coupling on its heavy atoms can change the masses markedly.", "Spin–orbit coupling splits a degenerate valence top, and can make the holes' density-of-states mass lighter.", "The moments are held in their order, which a real crystal may have lost at 300 K. Another order, even of nearly the same energy, can halve or double a heavy mass.", "Values are capped at 50 mₑ. A heavier mass is only rough, and the interpolation's noise can make it far too light.", "Coordinates of k are in the reciprocal axes of the conventional cell.", "The remaining notes are on the crystal's structure and ground state.", "The gap in r²SCAN is typically 20 to 30% too narrow, by our tests.", "r²SCAN can choose the wrong magnetic order, or give one to a crystal that really has none."], "caution": "Some of these results are doubtful; see the notes after them.", "structure": {"cell": {"a": 9.966, "b": 11.102, "c": 17.31, "beta": 111.05}, "sites": [["Gd", "4e", 0.0151, 0.0181, 0.1254], ["Gd", "4e", 0.1019, 0.6246, 0.132], ["Gd", "4e", 0.3162, 0.6509, 0.9405], ["Gd", "4e", 0.4675, 0.24, 0.2894], ["Si", "4e", 0.024, 0.2149, 0.7337], ["Si", "4e", 0.2578, 0.6184, 0.5601], ["Si", "4e", 0.3976, 0.0507, 0.618], ["S", "4e", 0.0666, 0.5436, 0.8125], ["S", "4e", 0.0983, 0.7398, 0.4865], ["S", "4e", 0.1079, 0.2117, 0.8637], ["S", "4e", 0.1573, 0.6658, 0.3117], ["S", "4e", 0.1846, 0.2229, 0.191], ["S", "4e", 0.1843, 0.0558, 0.0275], ["S", "4e", 0.1927, 0.0243, 0.5247], ["S", "4e", 0.2642, 0.653, 0.6828], ["S", "4e", 0.381, 0.523, 0.2283], ["S", "4e", 0.4486, 0.064, 0.4061], ["S", "4e", 0.4577, 0.6551, 0.5526], ["S", "4e", 0.476, 0.2268, 0.6276]], "relaxed_in": "r²SCAN", "starting_structure": "a measured one from the Crystallography Open Database"}, "values": {"electron_mass_mₑ": "over 50", "electron_masses_by_direction_mₑ": {"along b": "over 50", "at 20° from [101]": "over 50", "at 12° from [10−1]": "over 50"}, "electron_density_of_states_mass_mₑ": 14, "effective_density_of_conduction_states_at_300_K_per_cm3": 1.4e+21, "conduction_bottom_at": "zone-boundary point k = (0.5, 0, 0)", "distance_to_the_next_conduction_band_of_its_spin_eV": 0.0, "distance_to_the_conduction_bottom_of_the_other_spin_eV": 0.05, "hole_mass_mₑ": 3.2, "hole_masses_by_direction_mₑ": {"along b": 1.7, "along a": 3.1, "normal to the ab plane": 27}, "hole_density_of_states_mass_mₑ": 2.8, "effective_density_of_valence_states_at_300_K_per_cm3": 1.2e+20, "valence_top_at": "zone-boundary point k = (0, 0.5, 0)", "distance_to_the_next_valence_band_of_its_spin_eV": 0.0, "distance_to_the_valence_top_of_the_other_spin_eV": 0.06}, "ground_state": {"method": "r²SCAN", "program": "dft", "energy_above_hull_meV_per_atom": 0, "magnetic_order": "ferrimagnetic", "kind_of_order_is_decided_in_this_method": false}, "notes_on_the_results": {"notes": ["Electrons, whose edge lies at the zone-boundary point k = (0.5, 0, 0): 63 mₑ along b, 330 at 20° from [101] and 430 at 12° from [10−1], with a harmonic mean of 140. Their density-of-states mass, that of one band with both spins which would hold as many carriers as all their valleys do, is 14.4 mₑ. At the edge's own wavevector, the next band of its spin lies 0.01 eV higher. Among the states within 0.1 eV of the edge, that vertical distance falls to zero. The other spin's edge lies about 0.05 eV higher.", "Two bands of one spin meet at the valence top, to within 5 meV.", "HSE06 puts the conduction bottom at Γ, so the electrons' masses may differ from these.", "The conduction bottom is probably gadolinium's empty 4f level, as it chiefly was in 161 of the 162 similar crystals with such heavy electrons whose edges we analysed. The electrons' masses then depend strongly on where that level falls, and in one repeat a second code's was nearly three times as heavy.", "The remaining notes are on the crystal's structure and ground state.", "The magnetic order is undecided, since the lowest states are too close to rank with confidence."], "on_the_method": {"known_error": "We have no test on magnets or on bands as narrow as its electrons' and holes', whose masses depend strongly on the functional, and whose real carriers often hop as small polarons."}}, "run_times": {"this_property": ["r²SCAN single point with band energies, 12 runs (76 atoms, 24 k-points, spin-polarised): from 1.9 min (bands at 14 k-points) to 8.1 min (bands at 80 k-points) on 16 vCPUs, summing to 75 min.", "BoltzTraP2, band interpolation and Boltzmann transport (76 atoms, 138 bands, 171 irreducible k-points): 9 s on 4 vCPUs (AMD EPYC).", "Together these used 20 vCPU-hours."]}}